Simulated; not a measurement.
{"material": "amorphous C₉₅H₅ at 3.457 g/cm³", "nominal_atomic_percent": {"C": 95.0, "H": 5.0}, "how_its_cells_were_made": "Learned potentials (NEPs) cooled 6 melts of about 104 atoms (starting temperature 4000 K) at 35 to 560 K/ps, at the stated density. Of several coolings of each, the amorphous one of lowest energy was annealed by the learned potential PET-MAD. The amorphous ones were 6 from NEP89. VASP, in r²SCAN+rVV10 without spin, then relaxed each glass's atoms at 0 K. Springs hindered gas molecules from forming while it was hot. The density is an input. So fast a quench leaves far more dangling bonds than a real film has, and the composition may really crystallise or unmix.", "cells": 6, "density": {"method": "It's an input.", "g_per_cm3": 3.46}, "pressure": {"method": "The static pressure at that density, in r²SCAN+rVV10 by our DFT code.", "known_error": "It was within 1.5 GPa of VASP's in 19 films. It depends on the quench, and isn't a prediction of a deposited film's stress.", "caution": "Some of these results are doubtful; see the notes after them.", "gpa": 31.3, "notes_on_the_results": {"caution": ["At this density the quenched network is strongly compressed, so the values below aren't those of a film that is free of stress."]}}, "thermal_conductivity": {"method": "Calculated by the harmonic theory of Allen and Feldman, in r²SCAN+rVV10 without spin, by our plane-wave PAW DFT code. That relaxed each cell's atoms again at its volume, to 0.003 eV/Å, and found its force constants by perturbation theory, at 500 eV and the k-point (¼, ¼, ¼). They were interpolated to 4×4×4 wavevectors. The long-ranged forces of the Born charges are left out in every cell, where the filled and empty levels at that k-point, which may be a defect's, lie within 0.5 eV, and the levels there are smeared by 0.05 eV. A mode's diffusivity sums its couplings to the others by the heat flux, and we gave that sum's delta function a Gaussian's standard deviation of 3.3 to 3.4 meV, which is four spacings of the lower half of the modes. The modes have Bose–Einstein statistics, and the structure is frozen at every temperature. Anharmonicity, the long free paths of sound waves, any electrons' heat and a film's interfaces are left out.", "known_error": "It failed its check, and can read far too low. For 17 films of silicon nitride, silicon and carbon at room temperature, it gave a median 0.7 of the measured value, and 0.4 to 1.0 for eight in ten. It told them apart no better than one constant does. Hydrogenated silicon came out at a third of the measured value, and a bulk diamond-like carbon at under a tenth. Three carbon films read 0.8 to 1.5 at room temperature, and 0.4 to 0.9 at 100 K.", "numerical_tests": "In tests on ten networks' cells, more k-points moved the value at 300 K by 1% or less, and the Born charges' forces by up to 3%. Twice the atoms raised silicon's by 11%. VASP's force constants, with our own sum, agreed within about 1% in one cell.", "cautions": ["Some of these results are doubtful; see the notes after them."], "at_300_k_w_per_m_k": 2.73, "its_standard_error_over_the_cells": 0.03, "by_cell_at_300_k_w_per_m_k": {"1": 2.63, "2": 2.72, "3": 2.7, "4": 2.84, "5": 2.68, "6": 2.8}, "thermal_diffusivity_at_300_k_mm2_per_s": 1.42, "by_temperature_w_per_m_k": {"100 K": 0.486, "150 K": 1.04, "200 K": 1.64, "250 K": 2.22, "300 K": 2.73, "400 K": 3.53, "500 K": 4.09, "600 K": 4.47}, "notes_on_the_results": {"cautions": ["In every cell, halving or doubling the Gaussian changes the value at 300 K by 21 to 26%.", "In every cell, halving or doubling the Gaussian changes the value at 100 K by 59 to 65%."]}}, "minimum_thermal_conductivity": {"method": "Cahill and Pohl's formula, for comparison, with the speeds of sound from Voigt's averages of VASP's r²SCAN+rVV10 elastic constants. For those a learned potential proposed how the ions follow a strain.", "known_error": "For 17 films, the value at 300 K was a median 0.75 of the measured one, and 0.55 to 1.5 for eight in ten. It told them apart no better than one constant does.", "longitudinal_and_transverse_speeds_km_per_s": [17.5, 11.1], "at_300_k_w_per_m_k": 1.8, "at_high_temperature_w_per_m_k": 7.1}, "thermodynamics": {"method": "Our harmonic sums over the same r²SCAN+rVV10 modes of our DFT code, at constant volume.", "known_error": "They weren't checked against measurements. They leave out anharmonicity, expansion, the glass transition and the configurational entropy.", "heat_capacity_j_per_g_k": {"100 K": 0.0316, "150 K": 0.11, "200 K": 0.234, "250 K": 0.389, "300 K": 0.557, "400 K": 0.883, "500 K": 1.15, "600 K": 1.36}, "vibrational_entropy_at_300_k_j_per_k_and_mole_of_atoms": 2.71, "zero_point_energy_mev_per_atom": 191.0}, "vibrations": {"method": "Our sums over the same harmonic r²SCAN+rVV10 modes and Allen–Feldman diffusivities of our DFT code, with the cells pooled. A participation ratio is 1 where all atoms share a mode's energy equally.", "known_error": "They weren't checked against measurements. In four cells of various glasses, VASP's wavenumbers agreed within about 5 cm⁻¹ (root mean square). So small a cell describes the lowest band poorly, and overstates a localised mode's participation ratio.", "columns": ["per cent of the modes", "their mean diffusivity in mm²/s", "per cent of the conductivity at 300 K", "their mean participation ratio at Γ"], "by_wavenumber_per_cm": {"0 to 200": [0.4, 10.488, 10.2, null], "200 to 400": [3.2, 3.912, 28.5, 0.47], "400 to 600": [10.6, 1.452, 26.9, 0.51], "600 to 800": [16.1, 1.06, 19.9, 0.54], "800 to 1000": [16.6, 0.849, 10.2, 0.53], "1000 to 1200": [20.3, 0.403, 3.4, 0.45], "1200 to 1400": [21.8, 0.16, 0.8, 0.35], "1400 to 1600": [8.0, 0.05, 0.1, 0.13], "1600 to 1800": [1.2, 0.004, 0.0, 0.03], "1800 to 2000": [0.2, 0.001, 0.0, 0.02], "2000 to 2200": [0.1, 0.0, 0.0, 0.02], "2200 to 2400": [0.1, 0.0, 0.0, 0.01], "2600 to 2800": [0.1, 0.0, 0.0, 0.01], "2800 to 3000": [0.2, 0.0, 0.0, 0.01], "3000 to 3200": [0.3, 0.0, 0.0, 0.01], "3200 to 3400": [0.9, 0.001, 0.0, 0.01], "3400 to 3600": [0.1, 0.0, 0.0, 0.01], "3600 to 3800": [0.1, 0.0, 0.0, 0.01]}}, "run_times": ["r²SCAN+rVV10 relaxation, perturbation theory and Allen–Feldman sums in our DFT code, 6 runs (101 to 106 atoms): 239 to 290 s each on 16 vCPUs (AMD EPYC)."]}